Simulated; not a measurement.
{"formula": "GeSi2S6", "space_group": "C2/c", "property": "spin–orbit splittings at the band edges", "method": {"name": "r²SCAN with spin–orbit coupling", "program": "dft", "known_error": "In our tests on 11 semiconductors with no atom heavier than tellurium, r²SCAN's split-off energies were typically 5% under the measured ones (in Carrier and Wei, arXiv:cond-mat/0403409), while its gaps are usually too narrow, and its spin splittings have had only one test against measurement (Sakano et al., arXiv:1205.3005)."}, "notes": ["The bands, and so the gap, were made self-consistent with spin–orbit coupling, with no atom moved.", "The crystal has an inversion, which with time reversal keeps every level twofold, so no band's spins are split.", "Coordinates of k are in the reciprocal axes of the conventional cell.", "The remaining notes are on the crystal's structure and ground state.", "The gap in r²SCAN is typically 20 to 30% too narrow, by our tests."], "values": {"r²SCAN_gap_without_the_coupling_eV": 2.06, "r²SCAN_gap_with_the_coupling_eV": 2.06, "valence_top_at": "zone-boundary point k = (0, 1, 0)", "conduction_bottom_at": "zone-boundary point k = (0, 1, 0)", "valence_spin_splitting_meV": 0, "valence_spin_splitting_coefficient_α_eV_Å": 0, "conduction_spin_splitting_meV": 0, "conduction_spin_splitting_coefficient_α_eV_Å": 0}, "structure": {"cell": {"a": 12.438, "b": 12.749, "c": 5.824, "beta": 116.71}, "sites": [["Ge", "4e", 0, 0.2118, 0.25], ["Si", "8f", 0.2203, 0.4191, 0.3531], ["S", "8f", 0.0993, 0.1031, 0.5835], ["S", "8f", 0.1194, 0.2913, 0.1137], ["S", "8f", 0.1698, 0.4324, 0.6561]], "relaxed_in": "r²SCAN", "starting_structure": "a calculated one from the Alexandria database"}, "ground_state": {"method": "r²SCAN", "program": "dft", "energy_above_hull_meV_per_atom": 64, "magnetic_order": "none"}, "notes_on_the_results": {"notes": ["Without the coupling, neither edge is a threefold level that lies clear of the other bands, so no split-off energy is given."]}, "run_times": {"this_property": ["r²SCAN+SOC single point with band energies (18 atoms, 24 k-points, with a search for the band edges over many further k-points): 11 s on 16 vCPUs (AMD EPYC)."]}}